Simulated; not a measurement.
{"formula": "WMoNi14", "space_group": "P4/mmm", "property": "magnetocrystalline anisotropy and orbital moments", "method": {"name": "r²SCAN with spin–orbit coupling, in the projected form, by second variation, summed by tetrahedra, without the spins' canting", "program": "dft", "known_error": "On 20 ferromagnetic metals in our tests, given their measured structures and orders, it had the measured easy direction for 16 and the anisotropy constant within a factor of two for 10, but another order can reverse its sign. r²SCAN has no unique form for spins that can tilt. On 60 random magnets with small cells, in the DFT code but with smearing, older PAW data and coarser k-meshes, the spin–orbit part in its multicollinear form, which we trust less, differed from the projected form's by a median of 21%, and had the other sign for 6."}, "notes": ["With so heavy an element, second variation can be a third off a self-consistent result.", "The anisotropy is for 0 K, and includes the dipolar energy. We haven't tested the orbital moments against measurements.", "An element's sites are numbered as they come in the structure.", "The remaining notes are on the crystal's structure and ground state.", "r²SCAN can give a metal moments that are too large, or that the real one lacks, and can choose the wrong order."], "caution": "The crystal's structure or ground state is in some doubt; see the notes after the results.", "values": {"anisotropy_constant_MJ_per_m3": -0.48, "anisotropy_energy_meV_per_magnetic_atom": -0.13, "easy_plane_at_right_angles_to": "c", "direction_is_clear_of_the_k_point_error": true, "field_that_turns_it_out_of_the_plane_T": 5.6, "spin_magnetisation_T": 0.21, "orbital_moments_μB": {"spins along c": {"Ni1": 0.079, "Ni2": 0.074, "Ni3": 0.033, "Ni4": 0.002, "Ni5": 0.012}, "spins along a": {"Ni1": 0.071, "Ni2": 0.068, "Ni3": 0.034, "Ni4": 0.003, "Ni5": 0.009}}}, "structure": {"cell": {"a": 5.039, "c": 6.96}, "sites": [["W", "1a", 0, 0, 0], ["Mo", "1c", 0.5, 0.5, 0], ["Ni", "1b", 0, 0, 0.5], ["Ni", "1d", 0.5, 0.5, 0.5], ["Ni", "2e", 0, 0.5, 0.5], ["Ni", "2f", 0, 0.5, 0], ["Ni", "8r", 0.2499, 0.2499, 0.2532]], "relaxed_in": "r²SCAN", "starting_structure": "a calculated one from the Alexandria database"}, "ground_state": {"method": "r²SCAN", "program": "dft", "energy_above_hull_meV_per_atom": 43, "magnetic_order": "ferromagnetic", "kind_of_order_is_decided_in_this_method": false}, "notes_on_the_results": {"notes": ["Spin–orbit coupling is added to the collinear state by second variation. In r²SCAN the spin moments within atomic spheres are W −0.06, Mo −0.05, Ni1 0.74, Ni2 0.77, Ni3 0.55, Ni5 0.14 μB.", "The spins lie in the plane at right angles to c. Along c they cost 0.132 meV per magnetic atom more, so K = −0.48 MJ/m³, to within about 0.06 from the k-points and how they are summed.", "In meV per magnetic atom, the energy along a less that along c is made of −0.094 from spin–orbit coupling in second variation with smearing, −0.033 from removing the smearing and −0.005 from the dipolar fields between the atoms (without a sample's shape). Half the change in each element's spin–orbit energy is W −0.024, Mo +0.006, Ni −0.069. That splits what two elements cause together equally between them, and would add up to the first part if second order were exact.", "Orbital moments are means over a site's atoms, projected on orthogonalised (Löwdin) atomic orbitals, in second variation, and positive where parallel to the atom's spin.", "As a magnet it has no easy axis, and so no magnetic hardness.", "The dipolar part is summed over the spin density of the run without spin–orbit coupling. It leaves out each atom's field on itself, taking an atom to be all the points that lie nearest to it.", "In its projected form, r²SCAN sees the spin density only along the direction that is being tested, so a tilt of the spins away from that direction has no exchange field. Symmetry lets the spins cant when they lie along some of these directions. The projected form leaves out the energy of that canting, which can exceed the whole anisotropy, and reverse its sign.", "The finest k-mesh has 5,832 points. The directions' energies are summed on it by tetrahedra, which have no smearing but converge more slowly with the k-mesh. The density, the spin and orbital moments and the elements' shares have a Gaussian smearing of 0.1 eV. The PAW data and the cutoff, of 528 eV, are the defaults of the DFT code.", "The remaining notes are on the crystal's structure and ground state.", "The magnetic order is undecided, since the lowest states are too close to rank with confidence."]}, "run_times": {"this_property": ["r²SCAN single point (16 atoms, 216 k-points, spin-polarised): 55 s on 8 vCPUs (Intel Xeon).", "NumPy and SciPy, dipolar sum over the spin density: 10 s on 8 vCPUs (Intel Xeon).", "r²SCAN single point with force-theorem magnetic anisotropy, continued from the converged state, 2 runs (16 atoms, 216 k-points, spin-polarised): 17 min (1,728-point k-mesh for the non-self-consistent bands) and 24 min (5,832-point k-mesh for the non-self-consistent bands) on 8 vCPUs (Intel Xeon).", "Together these used 5.5 vCPU-hours."]}}